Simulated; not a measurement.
{"material": "amorphous Sc₀.₇Ca₀.₃O₁.₃₅ on 4H-SiC", "family": "amorphous insulators on GaN and silicon carbide", "design": {"channel": "4H-SiC", "host": "Sc", "guest": "Ca", "share": 0.3, "nitrogen": 0}, "what": "one periodic stack of amorphous Sc₀.₇Ca₀.₃O₁.₃₅ and 4H-SiC(0001), with two interfaces", "formula": "Ca13Sc30C120H24O70Si120", "method": "Quenched from the melt with the learned potential PET-MAD, and partly relaxed in r²SCAN with the channel's inner planes held. The barriers use this stack's line-up, HSE06 edges for the channel, and dielectric-dependent PBE0 edges for the vibrating glass. The channel is two mirrored halves, whose backs are capped with hydrogen and face each other across a gap.", "check_against_measurements": {"summary": "Barriers for holes were compared with 18 photoemission values from three groups, mostly of simple oxides on GaN. A change of insulator within one group's values was 0.63 eV off, against 1.03 eV for predicting no change, but among the metal oxides alone it was hardly better than predicting no change. Barriers for electrons failed the same check (1.6 eV off, no better than no change), and oxynitrides, the interface's own dipole and the other properties are unchecked.", "properties": {"barrier for holes": {"bar": "missed, with an error in a change of 0.63 eV, where 0.5 was allowed and predicting no change gives 1.03", "least_change_taken_as_resolved": "0.65 eV"}}, "failed": {"barrier for electrons": "an error in a change of 1.63 eV, against a bar of 0.50 and 1.60 for predicting no change"}}, "known_limit": "Against 12 measured cases on GaN and SiC, ten of this method's conduction edges were within about 0.8 eV, as often high as low. MgO's was about 3 eV too low, and that of an oxide of Al and Ti 1.5 eV too high. So a change in the barrier for electrons between insulators was no better than predicting none.", "caveats": ["By our own rule, a cell is partly crystallised if its cations' strongest Bragg peak is over half a perfect crystal's. Glassy ones have 0.15 to 0.4 of it, and some lie between.", "The hybrid's gaps of these glasses can miss those of real films by about 2 eV either way. Silica's is 9.9 eV against a measured 8.9 (Afanas'ev and Stesmans, 2000), and MgO's barriers on GaN are 2.3 eV for holes and 0.1 for electrons, against a measured 1.2 and 2.8 (Supardan and colleagues, 2019)."], "quench_ps": 13.8, "partly_crystallised": false, "strongest_bragg_peak_of_the_cations": 0.22, "barriers_ev": {"electrons": -0.693, "holes": 3.314}, "r2scan_gap_at_one_k_point_ev": 1.513, "largest_force_left_ev_angstrom": 0.111, "structure_from_learned_potential": {"lattice_angstrom": [[9.228, 5.328, 0.0], [-9.228, 5.328, 0.0], [0.0, 0.0, 46.868]], "sites_fractional": [["Si", 0.0047, 0.5043, 0.5838], ["Si", 0.1666, 0.8388, 0.5849], ["Si", 0.0022, 0.0071, 0.5845], ["Si", 0.1736, 0.3418, 0.5871], ["Si", 0.3376, 0.6725, 0.5853], ["Si", 0.334, 0.1697, 0.5856], ["Si", 0.5032, 0.5029, 0.5853], ["Si", 0.6692, 0.8346, 0.5839], ["Si", 0.5011, 0.0042, 0.587], ["Si", 0.6723, 0.3362, 0.5852], ["Si", 0.8317, 0.6667, 0.5836], ["Si", 0.8366, 0.1709, 0.5855], ["C", 0.1698, 0.672, 0.5714], ["C", 0.3359, 0.0036, 0.5721], ["C", 0.1701, 0.1729, 0.5718], ["C", 0.3376, 0.5048, 0.5719], ["C", 0.503, 0.8392, 0.5718], ["C", 0.5037, 0.3356, 0.5723], ["C", 0.6668, 0.6678, 0.5706], ["C", 0.8346, 0.0045, 0.5712], ["C", 0.6686, 0.1686, 0.5723], ["C", 0.836, 0.5019, 0.5709], ["C", 0.9991, 0.8367, 0.5713], ["C", 0.0034, 0.3358, 0.572], ["Si", 0.1673, 0.6677, 0.5312], ["Si", 0.3341, 0.0005, 0.5315], ["Si", 0.1674, 0.1681, 0.5315], ["Si", 0.3339, 0.5005, 0.5316], ["Si", 0.5003, 0.8346, 0.5315], ["Si", 0.5005, 0.3336, 0.5315], ["Si", 0.6661, 0.6666, 0.5308], ["Si", 0.8335, 0.0011, 0.5311], ["Si", 0.6668, 0.1666, 0.5315], ["Si", 0.8336, 0.5, 0.5308], ["Si", 0.9998, 0.8339, 0.5311], ["Si", 0.0007, 0.3333, 0.5315], ["C", 0.1667, 0.5, 0.5177], ["C", 0.3333, 0.8333, 0.5177], ["C", 0.1667, 1.0, 0.5177], ["C", 0.3333, 0.3333, 0.5177], ["C", 0.5, 0.6667, 0.5177], ["C", 0.5, 0.1667, 0.5177], ["C", 0.6667, 0.5, 0.5177], ["C", 0.8333, 0.8333, 0.5177], ["C", 0.6667, 1.0, 0.5177], ["C", 0.8333, 0.3333, 0.5177], ["C", 0.0, 0.6667, 0.5177], ["C", 0.0, 0.1667, 0.5177], ["Si", 0.1667, 0.5, 0.4773], ["Si", 0.3333, 0.8333, 0.4773], ["Si", 0.1667, 1.0, 0.4773], ["Si", 0.3333, 0.3333, 0.4773], ["Si", 0.5, 0.6667, 0.4773], ["Si", 0.5, 0.1667, 0.4773], ["Si", 0.6667, 0.5, 0.4773], ["Si", 0.8333, 0.8333, 0.4773], ["Si", 0.6667, 1.0, 0.4773], ["Si", 0.8333, 0.3333, 0.4773], ["Si", 0.0, 0.6667, 0.4773], ["Si", 0.0, 0.1667, 0.4773], ["C", 0.1667, 0.6667, 0.4638], ["C", 0.3333, 0.0, 0.4638], ["C", 0.1667, 0.1667, 0.4638], ["C", 0.3333, 0.5, 0.4638], ["C", 0.5, 0.8333, 0.4638], ["C", 0.5, 0.3333, 0.4638], ["C", 0.6667, 0.6667, 0.4638], ["C", 0.8333, 0.0, 0.4638], ["C", 0.6667, 0.1667, 0.4638], ["C", 0.8333, 0.5, 0.4638], ["C", 0.0, 0.8333, 0.4638], ["C", 0.0, 0.3333, 0.4638], ["Si", 0.1667, 0.6667, 0.4235], ["Si", 0.3333, 0.0, 0.4235], ["Si", 0.1667, 0.1667, 0.4235], ["Si", 0.3333, 0.5, 0.4235], ["Si", 0.5, 0.8333, 0.4235], ["Si", 0.5, 0.3333, 0.4235], ["Si", 0.6667, 0.6667, 0.4235], ["Si", 0.8333, 0.0, 0.4235], ["Si", 0.6667, 0.1667, 0.4235], ["Si", 0.8333, 0.5, 0.4235], ["Si", 0.0, 0.8333, 0.4235], ["Si", 0.0, 0.3333, 0.4235], ["C", 1.0, 0.5, 0.4102], ["C", 0.1667, 0.8333, 0.4102], ["C", 0.0, 0.0, 0.4102], ["C", 0.1667, 0.3333, 0.4102], ["C", 0.3333, 0.6667, 0.4102], ["C", 0.3333, 0.1667, 0.4102], ["C", 0.5, 0.5, 0.4102], ["C", 0.6667, 0.8333, 0.4102], ["C", 0.5, 1.0, 0.4102], ["C", 0.6667, 0.3333, 0.4102], ["C", 0.8333, 0.6667, 0.4102], ["C", 0.8333, 0.1667, 0.4102], ["Si", 1.0, 0.5, 0.3698], ["Si", 0.1667, 0.8333, 0.3698], ["Si", 0.0, 0.0, 0.3698], ["Si", 0.1667, 0.3333, 0.3698], ["Si", 0.3333, 0.6667, 0.3698], ["Si", 0.3333, 0.1667, 0.3698], ["Si", 0.5, 0.5, 0.3698], ["Si", 0.6667, 0.8333, 0.3698], ["Si", 0.5, 1.0, 0.3698], ["Si", 0.6667, 0.3333, 0.3698], ["Si", 0.8333, 0.6667, 0.3698], ["Si", 0.8333, 0.1667, 0.3698], ["C", 0.1667, 0.6667, 0.3564], ["C", 0.3333, 0.0, 0.3564], ["C", 0.1667, 0.1667, 0.3564], ["C", 0.3333, 0.5, 0.3564], ["C", 0.5, 0.8333, 0.3564], ["C", 0.5, 0.3333, 0.3564], ["C", 0.6667, 0.6667, 0.3564], ["C", 0.8333, 0.0, 0.3564], ["C", 0.6667, 0.1667, 0.3564], ["C", 0.8333, 0.5, 0.3564], ["C", 0.0, 0.8333, 0.3564], ["C", 0.0, 0.3333, 0.3564], ["H", 0.1667, 0.6667, 0.3335], ["H", 0.3333, 0.0, 0.3335], ["H", 0.1667, 0.1667, 0.3335], ["H", 0.3333, 0.5, 0.3335], ["H", 0.5, 0.8333, 0.3335], ["H", 0.5, 0.3333, 0.3335], ["H", 0.6667, 0.6667, 0.3335], ["H", 0.8333, 0.0, 0.3335], ["H", 0.6667, 0.1667, 0.3335], ["H", 0.8333, 0.5, 0.3335], ["H", 0.0, 0.8333, 0.3335], ["H", 0.0, 0.3333, 0.3335], ["Si", 0.996, 0.5018, 0.9995], ["Si", 0.1626, 0.8345, 0.9987], ["Si", 0.9971, 0.0013, 0.9995], ["Si", 0.1621, 0.3337, 0.0001], ["Si", 0.3317, 0.6636, 0.9975], ["Si", 0.3314, 0.1668, 0.9993], ["Si", 0.499, 0.4956, 1.0], ["Si", 0.6623, 0.83, 0.9985], ["Si", 0.4919, 0.9948, 0.0001], ["Si", 0.6631, 0.3337, 0.0005], ["Si", 0.8302, 0.6684, 0.9991], ["Si", 0.8286, 0.1651, 0.0009], ["C", 0.1653, 0.6671, 0.012], ["C", 0.3284, 0.9986, 0.0132], ["C", 0.1633, 0.1667, 0.0131], ["C", 0.3308, 0.4985, 0.0128], ["C", 0.4967, 0.8302, 0.0126], ["C", 0.4974, 0.33, 0.0141], ["C", 0.6646, 0.6666, 0.0132], ["C", 0.8297, 0.9988, 0.0128], ["C", 0.6622, 0.1648, 0.0133], ["C", 0.8305, 0.5014, 0.0131], ["C", 0.9971, 0.8347, 0.0129], ["C", 0.9951, 0.3338, 0.0133], ["Si", 0.1669, 0.667, 0.0529], ["Si", 0.3323, 0.9996, 0.0534], ["Si", 0.1662, 0.1666, 0.0534], ["Si", 0.333, 0.5, 0.0532], ["Si", 0.4992, 0.8322, 0.0531], ["Si", 0.4994, 0.3325, 0.0538], ["Si", 0.6665, 0.667, 0.0533], ["Si", 0.8326, 0.9995, 0.0534], ["Si", 0.6657, 0.1663, 0.0537], ["Si", 0.833, 0.5007, 0.0535], ["Si", 0.9995, 0.8337, 0.0533], ["Si", 0.9993, 0.3337, 0.0537], ["C", 0.1667, 0.5, 0.067], ["C", 0.3333, 0.8333, 0.067], ["C", 0.1667, 1.0, 0.067], ["C", 0.3333, 0.3333, 0.067], ["C", 0.5, 0.6667, 0.067], ["C", 0.5, 0.1667, 0.067], ["C", 0.6667, 0.5, 0.067], ["C", 0.8333, 0.8333, 0.067], ["C", 0.6667, 1.0, 0.067], ["C", 0.8333, 0.3333, 0.067], ["C", 0.0, 0.6667, 0.067], ["C", 0.0, 0.1667, 0.067], ["Si", 0.1667, 0.5, 0.1074], ["Si", 0.3333, 0.8333, 0.1074], ["Si", 0.1667, 1.0, 0.1074], ["Si", 0.3333, 0.3333, 0.1074], ["Si", 0.5, 0.6667, 0.1074], ["Si", 0.5, 0.1667, 0.1074], ["Si", 0.6667, 0.5, 0.1074], ["Si", 0.8333, 0.8333, 0.1074], ["Si", 0.6667, 1.0, 0.1074], ["Si", 0.8333, 0.3333, 0.1074], ["Si", 0.0, 0.6667, 0.1074], ["Si", 0.0, 0.1667, 0.1074], ["C", 0.1667, 0.6667, 0.1209], ["C", 0.3333, 0.0, 0.1209], ["C", 0.1667, 0.1667, 0.1209], ["C", 0.3333, 0.5, 0.1209], ["C", 0.5, 0.8333, 0.1209], ["C", 0.5, 0.3333, 0.1209], ["C", 0.6667, 0.6667, 0.1209], ["C", 0.8333, 0.0, 0.1209], ["C", 0.6667, 0.1667, 0.1209], ["C", 0.8333, 0.5, 0.1209], ["C", 0.0, 0.8333, 0.1209], ["C", 0.0, 0.3333, 0.1209], ["Si", 0.1667, 0.6667, 0.1612], ["Si", 0.3333, 0.0, 0.1612], ["Si", 0.1667, 0.1667, 0.1612], ["Si", 0.3333, 0.5, 0.1612], ["Si", 0.5, 0.8333, 0.1612], ["Si", 0.5, 0.3333, 0.1612], ["Si", 0.6667, 0.6667, 0.1612], ["Si", 0.8333, 0.0, 0.1612], ["Si", 0.6667, 0.1667, 0.1612], ["Si", 0.8333, 0.5, 0.1612], ["Si", 0.0, 0.8333, 0.1612], ["Si", 0.0, 0.3333, 0.1612], ["C", 1.0, 0.5, 0.1745], ["C", 0.1667, 0.8333, 0.1745], ["C", 0.0, 0.0, 0.1745], ["C", 0.1667, 0.3333, 0.1745], ["C", 0.3333, 0.6667, 0.1745], ["C", 0.3333, 0.1667, 0.1745], ["C", 0.5, 0.5, 0.1745], ["C", 0.6667, 0.8333, 0.1745], ["C", 0.5, 1.0, 0.1745], ["C", 0.6667, 0.3333, 0.1745], ["C", 0.8333, 0.6667, 0.1745], ["C", 0.8333, 0.1667, 0.1745], ["Si", 1.0, 0.5, 0.2149], ["Si", 0.1667, 0.8333, 0.2149], ["Si", 0.0, 0.0, 0.2149], ["Si", 0.1667, 0.3333, 0.2149], ["Si", 0.3333, 0.6667, 0.2149], ["Si", 0.3333, 0.1667, 0.2149], ["Si", 0.5, 0.5, 0.2149], ["Si", 0.6667, 0.8333, 0.2149], ["Si", 0.5, 1.0, 0.2149], ["Si", 0.6667, 0.3333, 0.2149], ["Si", 0.8333, 0.6667, 0.2149], ["Si", 0.8333, 0.1667, 0.2149], ["C", 0.1667, 0.6667, 0.2283], ["C", 0.3333, 0.0, 0.2283], ["C", 0.1667, 0.1667, 0.2283], ["C", 0.3333, 0.5, 0.2283], ["C", 0.5, 0.8333, 0.2283], ["C", 0.5, 0.3333, 0.2283], ["C", 0.6667, 0.6667, 0.2283], ["C", 0.8333, 0.0, 0.2283], ["C", 0.6667, 0.1667, 0.2283], ["C", 0.8333, 0.5, 0.2283], ["C", 0.0, 0.8333, 0.2283], ["C", 0.0, 0.3333, 0.2283], ["H", 0.1667, 0.6667, 0.2512], ["H", 0.3333, 0.0, 0.2512], ["H", 0.1667, 0.1667, 0.2512], ["H", 0.3333, 0.5, 0.2512], ["H", 0.5, 0.8333, 0.2512], ["H", 0.5, 0.3333, 0.2512], ["H", 0.6667, 0.6667, 0.2512], ["H", 0.8333, 0.0, 0.2512], ["H", 0.6667, 0.1667, 0.2512], ["H", 0.8333, 0.5, 0.2512], ["H", 0.0, 0.8333, 0.2512], ["H", 0.0, 0.3333, 0.2512], ["O", 0.341, 0.6796, 0.6198], ["Sc", 0.7648, 0.1741, 0.8837], ["O", 0.8338, 0.1745, 0.6218], ["Sc", 0.8729, 0.3647, 0.6452], ["O", 0.6348, 0.5105, 0.9067], ["Sc", 0.6609, 0.9737, 0.6417], ["O", 0.9829, 0.8838, 0.8486], ["O", 0.2022, 0.112, 0.6829], ["O", 0.8219, 0.1617, 0.9645], ["O", 0.1515, 0.0286, 0.9114], ["O", 0.8657, 0.5307, 0.6662], ["O", 0.524, 0.3142, 0.6731], ["Sc", 0.1539, 0.9034, 0.8243], ["O", 0.649, 0.1338, 0.8474], ["O", 0.1591, 0.8453, 0.6194], ["O", 0.0031, 0.1824, 0.9158], ["Sc", 0.5861, 0.4974, 0.8139], ["Sc", 0.3703, 0.1151, 0.6564], ["O", 0.3001, 0.3691, 0.9112], ["O", 0.0776, 0.7544, 0.792], ["O", 0.3335, 0.6584, 0.9627], ["Sc", 0.1416, 0.9127, 0.7074], ["O", 0.1597, 0.036, 0.742], ["O", 0.1204, 0.381, 0.8123], ["O", 0.6656, 0.6154, 0.6833], ["Sc", 0.8226, 0.8729, 0.8165], ["O", 0.1428, 0.3271, 0.9652], ["O", 0.3407, 0.9414, 0.8396], ["Ca", 0.8025, 0.6841, 0.8783], ["O", 0.6679, 0.6839, 0.8354], ["O", 0.7258, 0.5088, 0.7324], ["O", 0.9719, 0.3382, 0.6823], ["O", 0.692, 0.3448, 0.6209], ["Sc", 0.738, 0.8457, 0.6932], ["Sc", 0.5349, 0.4331, 0.7061], ["Ca", 0.1779, 0.6898, 0.6461], ["O", 0.3243, 0.1707, 0.9649], ["O", 0.5098, 0.4864, 0.9664], ["O", 0.8166, 0.6533, 0.6183], ["Sc", 0.193, 0.197, 0.9398], ["O", 0.7857, 0.3166, 0.9154], ["Ca", 0.9753, 0.8359, 0.6426], ["Sc", 0.7738, 0.5042, 0.9343], ["O", 0.9926, 0.0045, 0.9635], ["O", 0.3555, 0.9192, 0.7439], ["O", 0.0088, 0.5042, 0.6189], ["O", 0.6739, 0.8337, 0.6188], ["Sc", 0.656, 0.3223, 0.7564], ["O", 0.1934, 0.5504, 0.7489], ["Sc", 0.8086, 0.983, 0.9368], ["Sc", 0.1348, 0.341, 0.8857], ["Sc", 0.1583, 0.4583, 0.7094], ["O", 0.4456, 0.2641, 0.7382], ["O", 0.1507, 0.8342, 0.9638], ["Sc", 0.3443, 0.0872, 0.7642], ["Sc", 0.1979, 0.2388, 0.818], ["O", 0.7354, 0.4728, 0.7889], ["O", 0.1069, 0.479, 0.9076], ["Ca", 0.4777, 0.5961, 0.9344], ["O", 0.9987, 0.0808, 0.8045], ["O", 0.2752, 0.097, 0.8041], ["O", 0.5155, 0.5039, 0.6205], ["O", 0.6693, 0.3334, 0.9653], ["Ca", 0.4012, 0.8287, 0.7016], ["O", 0.9529, 0.6691, 0.9135], ["O", 0.9992, 0.0154, 0.619], ["O", 0.9388, 0.8357, 0.692], ["O", 0.5405, 0.15, 0.7842], ["O", 0.1823, 0.3551, 0.6216], ["Sc", 0.989, 0.3444, 0.9392], ["O", 0.2778, 0.9116, 0.6782], ["Ca", 0.9492, 0.0156, 0.7582], ["Sc", 0.8549, 0.168, 0.7102], ["O", 0.033, 0.7117, 0.7321], ["Ca", 0.1744, 0.6795, 0.9346], ["Ca", 0.6007, 0.9831, 0.764], ["O", 0.0521, 0.2284, 0.7273], ["Sc", 0.2095, 0.7367, 0.7633], ["O", 0.3562, 0.7337, 0.7925], ["Ca", 0.4385, 0.3174, 0.8858], ["Sc", 0.0043, 0.844, 0.9368], ["Sc", 0.8848, 0.6544, 0.7688], ["Ca", 0.4966, 0.8564, 0.8319], ["O", 0.7428, 0.9508, 0.7291], ["O", 0.34, 0.4275, 0.7049], ["O", 0.5251, 0.3377, 0.841], ["Sc", 0.6424, 0.1517, 0.9449], ["O", 0.3331, 0.1679, 0.6204], ["O", 0.2058, 0.2193, 0.8599], ["O", 0.6995, 0.9609, 0.8052], ["O", 0.8376, 0.6734, 0.964], ["O", 0.4876, 0.9964, 0.9655], ["Sc", 0.2328, 0.2211, 0.7185], ["Ca", 0.4112, 0.5829, 0.6525], ["Sc", 0.0232, 0.0343, 0.8815], ["O", 0.3888, 0.4268, 0.7965], ["O", 0.5605, 0.8208, 0.6738], ["Sc", 0.8626, 0.6232, 0.7013], ["O", 0.2526, 0.6174, 0.6839], ["O", 0.9342, 0.1829, 0.8637], ["Sc", 0.6671, 0.4928, 0.6441], ["O", 0.9919, 0.5002, 0.9641], ["O", 0.8574, 0.8779, 0.9072], ["O", 0.8253, 0.0406, 0.6743], ["O", 0.829, 0.792, 0.7787], ["O", 0.6702, 0.0255, 0.9134], ["Ca", 0.8746, 0.1997, 0.8187], ["Sc", 0.4901, 0.1475, 0.8267], ["Sc", 0.2718, 0.5191, 0.7872], ["O", 0.5105, 0.0133, 0.6227], ["O", 0.7426, 0.2147, 0.7391], ["O", 0.6679, 0.832, 0.9633], ["Ca", 0.0525, 0.1824, 0.651]]}, "structure_after_r2scan": {"lattice_angstrom": [[9.228, 5.328, 0.0], [-9.228, 5.328, 0.0], [0.0, 0.0, 46.868]], "sites_fractional": [["Si", 0.0039, 0.5019, 0.5837], ["Si", 0.1673, 0.8378, 0.5852], ["Si", 0.0016, 0.0049, 0.5842], ["Si", 0.1728, 0.3396, 0.5869], ["Si", 0.3381, 0.6708, 0.5852], ["Si", 0.3337, 0.1685, 0.5853], ["Si", 0.5034, 0.5008, 0.5849], ["Si", 0.6695, 0.833, 0.5836], ["Si", 0.5003, 0.0029, 0.5868], ["Si", 0.6719, 0.3341, 0.5846], ["Si", 0.8315, 0.6648, 0.5839], ["Si", 0.8352, 0.1674, 0.5852], ["C", 0.1697, 0.6704, 0.5718], ["C", 0.3354, 0.0023, 0.5722], ["C", 0.1695, 0.1713, 0.5718], ["C", 0.3374, 0.5031, 0.572], ["C", 0.503, 0.8379, 0.572], ["C", 0.5034, 0.3338, 0.5721], ["C", 0.6672, 0.6663, 0.5706], ["C", 0.8345, 0.0024, 0.5711], ["C", 0.6679, 0.1665, 0.5722], ["C", 0.8361, 0.5006, 0.5709], ["C", 0.9994, 0.8347, 0.5717], ["C", 0.0026, 0.3337, 0.5721], ["Si", 0.1673, 0.6674, 0.5313], ["Si", 0.3339, 0.0002, 0.5315], ["Si", 0.1673, 0.1679, 0.5314], ["Si", 0.3339, 0.5003, 0.5315], ["Si", 0.5003, 0.8344, 0.5314], ["Si", 0.5004, 0.3332, 0.5314], ["Si", 0.6663, 0.6664, 0.5307], ["Si", 0.8335, 0.0008, 0.5309], ["Si", 0.6666, 0.1661, 0.5314], ["Si", 0.8336, 0.4999, 0.5308], ["Si", 0.9997, 0.8334, 0.5312], ["Si", 0.0005, 0.3327, 0.5314], ["C", 0.1667, 0.5, 0.5177], ["C", 0.3333, 0.8333, 0.5177], ["C", 0.1667, 1.0, 0.5177], ["C", 0.3333, 0.3333, 0.5177], ["C", 0.5, 0.6667, 0.5177], ["C", 0.5, 0.1667, 0.5177], ["C", 0.6667, 0.5, 0.5177], ["C", 0.8333, 0.8333, 0.5177], ["C", 0.6667, 1.0, 0.5177], ["C", 0.8333, 0.3333, 0.5177], ["C", 0.0, 0.6667, 0.5177], ["C", 0.0, 0.1667, 0.5177], ["Si", 0.1667, 0.5, 0.4773], ["Si", 0.3333, 0.8333, 0.4773], ["Si", 0.1667, 1.0, 0.4773], ["Si", 0.3333, 0.3333, 0.4773], ["Si", 0.5, 0.6667, 0.4773], ["Si", 0.5, 0.1667, 0.4773], ["Si", 0.6667, 0.5, 0.4773], ["Si", 0.8333, 0.8333, 0.4773], ["Si", 0.6667, 1.0, 0.4773], ["Si", 0.8333, 0.3333, 0.4773], ["Si", 0.0, 0.6667, 0.4773], ["Si", 0.0, 0.1667, 0.4773], ["C", 0.1667, 0.6667, 0.4638], ["C", 0.3333, 0.0, 0.4638], ["C", 0.1667, 0.1667, 0.4638], ["C", 0.3333, 0.5, 0.4638], ["C", 0.5, 0.8333, 0.4638], ["C", 0.5, 0.3333, 0.4638], ["C", 0.6667, 0.6667, 0.4638], ["C", 0.8333, 0.0, 0.4638], ["C", 0.6667, 0.1667, 0.4638], ["C", 0.8333, 0.5, 0.4638], ["C", 0.0, 0.8333, 0.4638], ["C", 0.0, 0.3333, 0.4638], ["Si", 0.1667, 0.6667, 0.4235], ["Si", 0.3333, 0.0, 0.4235], ["Si", 0.1667, 0.1667, 0.4235], ["Si", 0.3333, 0.5, 0.4235], ["Si", 0.5, 0.8333, 0.4235], ["Si", 0.5, 0.3333, 0.4235], ["Si", 0.6667, 0.6667, 0.4235], ["Si", 0.8333, 0.0, 0.4235], ["Si", 0.6667, 0.1667, 0.4235], ["Si", 0.8333, 0.5, 0.4235], ["Si", 0.0, 0.8333, 0.4235], ["Si", 0.0, 0.3333, 0.4235], ["C", 1.0, 0.5, 0.4102], ["C", 0.1667, 0.8333, 0.4102], ["C", 0.0, 0.0, 0.4102], ["C", 0.1667, 0.3333, 0.4102], ["C", 0.3333, 0.6667, 0.4102], ["C", 0.3333, 0.1667, 0.4102], ["C", 0.5, 0.5, 0.4102], ["C", 0.6667, 0.8333, 0.4102], ["C", 0.5, 1.0, 0.4102], ["C", 0.6667, 0.3333, 0.4102], ["C", 0.8333, 0.6667, 0.4102], ["C", 0.8333, 0.1667, 0.4102], ["Si", 1.0, 0.5, 0.3698], ["Si", 0.1667, 0.8333, 0.3698], ["Si", 0.0, 0.0, 0.3698], ["Si", 0.1667, 0.3333, 0.3698], ["Si", 0.3333, 0.6667, 0.3698], ["Si", 0.3333, 0.1667, 0.3698], ["Si", 0.5, 0.5, 0.3698], ["Si", 0.6667, 0.8333, 0.3698], ["Si", 0.5, 1.0, 0.3698], ["Si", 0.6667, 0.3333, 0.3698], ["Si", 0.8333, 0.6667, 0.3698], ["Si", 0.8333, 0.1667, 0.3698], ["C", 0.1667, 0.6667, 0.3564], ["C", 0.3333, 0.0, 0.3564], ["C", 0.1667, 0.1667, 0.3564], ["C", 0.3333, 0.5, 0.3564], ["C", 0.5, 0.8333, 0.3564], ["C", 0.5, 0.3333, 0.3564], ["C", 0.6667, 0.6667, 0.3564], ["C", 0.8333, 0.0, 0.3564], ["C", 0.6667, 0.1667, 0.3564], ["C", 0.8333, 0.5, 0.3564], ["C", 0.0, 0.8333, 0.3564], ["C", 0.0, 0.3333, 0.3564], ["H", 0.1667, 0.6667, 0.3335], ["H", 0.3333, 0.0, 0.3335], ["H", 0.1667, 0.1667, 0.3335], ["H", 0.3333, 0.5, 0.3335], ["H", 0.5, 0.8333, 0.3335], ["H", 0.5, 0.3333, 0.3335], ["H", 0.6667, 0.6667, 0.3335], ["H", 0.8333, 0.0, 0.3335], ["H", 0.6667, 0.1667, 0.3335], ["H", 0.8333, 0.5, 0.3335], ["H", 0.0, 0.8333, 0.3335], ["H", 0.0, 0.3333, 0.3335], ["Si", 0.9966, 0.5002, 0.9996], ["Si", 0.1638, 0.8328, 0.9991], ["Si", 0.998, 0.9995, 0.9998], ["Si", 0.1635, 0.3325, 0.0004], ["Si", 0.3328, 0.6626, 0.998], ["Si", 0.3326, 0.1654, 0.9997], ["Si", 0.4996, 0.4942, 0.0002], ["Si", 0.6626, 0.8283, 0.9989], ["Si", 0.4928, 0.9937, 0.0001], ["Si", 0.6634, 0.3317, 0.0005], ["Si", 0.8304, 0.6664, 0.9994], ["Si", 0.8296, 0.1634, 0.001], ["C", 0.1657, 0.6656, 0.012], ["C", 0.3294, 0.9974, 0.0133], ["C", 0.1643, 0.1655, 0.0131], ["C", 0.3317, 0.4973, 0.0129], ["C", 0.4975, 0.8295, 0.0127], ["C", 0.4983, 0.3289, 0.0142], ["C", 0.665, 0.6652, 0.0132], ["C", 0.8305, 0.9973, 0.0127], ["C", 0.6632, 0.1634, 0.0131], ["C", 0.831, 0.4998, 0.013], ["C", 0.9977, 0.8329, 0.0128], ["C", 0.9961, 0.3325, 0.0131], ["Si", 0.1668, 0.6666, 0.053], ["Si", 0.3324, 0.9994, 0.0535], ["Si", 0.1664, 0.1664, 0.0535], ["Si", 0.3332, 0.4997, 0.0533], ["Si", 0.4993, 0.832, 0.0532], ["Si", 0.4996, 0.3323, 0.0539], ["Si", 0.6665, 0.6666, 0.0534], ["Si", 0.8326, 0.9991, 0.0535], ["Si", 0.6658, 0.166, 0.0537], ["Si", 0.8328, 0.5002, 0.0535], ["Si", 0.9996, 0.8334, 0.0534], ["Si", 0.9993, 0.3334, 0.0537], ["C", 0.1667, 0.5, 0.067], ["C", 0.3333, 0.8333, 0.067], ["C", 0.1667, 1.0, 0.067], ["C", 0.3333, 0.3333, 0.067], ["C", 0.5, 0.6667, 0.067], ["C", 0.5, 0.1667, 0.067], ["C", 0.6667, 0.5, 0.067], ["C", 0.8333, 0.8333, 0.067], ["C", 0.6667, 1.0, 0.067], ["C", 0.8333, 0.3333, 0.067], ["C", 0.0, 0.6667, 0.067], ["C", 0.0, 0.1667, 0.067], ["Si", 0.1667, 0.5, 0.1074], ["Si", 0.3333, 0.8333, 0.1074], ["Si", 0.1667, 1.0, 0.1074], ["Si", 0.3333, 0.3333, 0.1074], ["Si", 0.5, 0.6667, 0.1074], ["Si", 0.5, 0.1667, 0.1074], ["Si", 0.6667, 0.5, 0.1074], ["Si", 0.8333, 0.8333, 0.1074], ["Si", 0.6667, 1.0, 0.1074], ["Si", 0.8333, 0.3333, 0.1074], ["Si", 0.0, 0.6667, 0.1074], ["Si", 0.0, 0.1667, 0.1074], ["C", 0.1667, 0.6667, 0.1209], ["C", 0.3333, 0.0, 0.1209], ["C", 0.1667, 0.1667, 0.1209], ["C", 0.3333, 0.5, 0.1209], ["C", 0.5, 0.8333, 0.1209], ["C", 0.5, 0.3333, 0.1209], ["C", 0.6667, 0.6667, 0.1209], ["C", 0.8333, 0.0, 0.1209], ["C", 0.6667, 0.1667, 0.1209], ["C", 0.8333, 0.5, 0.1209], ["C", 0.0, 0.8333, 0.1209], ["C", 0.0, 0.3333, 0.1209], ["Si", 0.1667, 0.6667, 0.1612], ["Si", 0.3333, 0.0, 0.1612], ["Si", 0.1667, 0.1667, 0.1612], ["Si", 0.3333, 0.5, 0.1612], ["Si", 0.5, 0.8333, 0.1612], ["Si", 0.5, 0.3333, 0.1612], ["Si", 0.6667, 0.6667, 0.1612], ["Si", 0.8333, 0.0, 0.1612], ["Si", 0.6667, 0.1667, 0.1612], ["Si", 0.8333, 0.5, 0.1612], ["Si", 0.0, 0.8333, 0.1612], ["Si", 0.0, 0.3333, 0.1612], ["C", 1.0, 0.5, 0.1745], ["C", 0.1667, 0.8333, 0.1745], ["C", 0.0, 0.0, 0.1745], ["C", 0.1667, 0.3333, 0.1745], ["C", 0.3333, 0.6667, 0.1745], ["C", 0.3333, 0.1667, 0.1745], ["C", 0.5, 0.5, 0.1745], ["C", 0.6667, 0.8333, 0.1745], ["C", 0.5, 1.0, 0.1745], ["C", 0.6667, 0.3333, 0.1745], ["C", 0.8333, 0.6667, 0.1745], ["C", 0.8333, 0.1667, 0.1745], ["Si", 1.0, 0.5, 0.2149], ["Si", 0.1667, 0.8333, 0.2149], ["Si", 0.0, 0.0, 0.2149], ["Si", 0.1667, 0.3333, 0.2149], ["Si", 0.3333, 0.6667, 0.2149], ["Si", 0.3333, 0.1667, 0.2149], ["Si", 0.5, 0.5, 0.2149], ["Si", 0.6667, 0.8333, 0.2149], ["Si", 0.5, 1.0, 0.2149], ["Si", 0.6667, 0.3333, 0.2149], ["Si", 0.8333, 0.6667, 0.2149], ["Si", 0.8333, 0.1667, 0.2149], ["C", 0.1667, 0.6667, 0.2283], ["C", 0.3333, 0.0, 0.2283], ["C", 0.1667, 0.1667, 0.2283], ["C", 0.3333, 0.5, 0.2283], ["C", 0.5, 0.8333, 0.2283], ["C", 0.5, 0.3333, 0.2283], ["C", 0.6667, 0.6667, 0.2283], ["C", 0.8333, 0.0, 0.2283], ["C", 0.6667, 0.1667, 0.2283], ["C", 0.8333, 0.5, 0.2283], ["C", 0.0, 0.8333, 0.2283], ["C", 0.0, 0.3333, 0.2283], ["H", 0.1667, 0.6667, 0.2512], ["H", 0.3333, 0.0, 0.2512], ["H", 0.1667, 0.1667, 0.2512], ["H", 0.3333, 0.5, 0.2512], ["H", 0.5, 0.8333, 0.2512], ["H", 0.5, 0.3333, 0.2512], ["H", 0.6667, 0.6667, 0.2512], ["H", 0.8333, 0.0, 0.2512], ["H", 0.6667, 0.1667, 0.2512], ["H", 0.8333, 0.5, 0.2512], ["H", 0.0, 0.8333, 0.2512], ["H", 0.0, 0.3333, 0.2512], ["O", 0.3429, 0.6778, 0.6198], ["Sc", 0.7706, 0.1661, 0.8842], ["O", 0.83, 0.1663, 0.6217], ["Sc", 0.869, 0.3548, 0.6443], ["O", 0.6416, 0.5032, 0.9068], ["Sc", 0.6529, 0.9621, 0.6419], ["O", 0.9872, 0.8722, 0.8483], ["O", 0.1938, 0.0868, 0.6816], ["O", 0.8243, 0.159, 0.9644], ["O", 0.1534, 0.0231, 0.9118], ["O", 0.8606, 0.5159, 0.6666], ["O", 0.5199, 0.2909, 0.6726], ["Sc", 0.1555, 0.8822, 0.8248], ["O", 0.654, 0.1208, 0.8474], ["O", 0.1635, 0.8458, 0.6201], ["O", 0.0059, 0.1779, 0.9159], ["Sc", 0.588, 0.4806, 0.8149], ["Sc", 0.367, 0.0934, 0.6538], ["O", 0.3055, 0.3636, 0.9115], ["O", 0.0783, 0.7333, 0.7925], ["O", 0.3344, 0.6555, 0.9631], ["Sc", 0.1367, 0.8915, 0.7071], ["O", 0.1577, 0.0164, 0.7417], ["O", 0.1236, 0.3648, 0.8116], ["O", 0.6596, 0.5966, 0.6837], ["Sc", 0.8269, 0.8585, 0.8163], ["O", 0.1445, 0.3239, 0.9652], ["O", 0.3446, 0.9208, 0.839], ["Ca", 0.808, 0.677, 0.8795], ["O", 0.669, 0.6708, 0.8356], ["O", 0.7205, 0.4886, 0.7325], ["O", 0.9657, 0.3199, 0.6821], ["O", 0.6916, 0.3399, 0.6204], ["Sc", 0.7309, 0.8281, 0.6926], ["Sc", 0.5295, 0.4098, 0.7053], ["Ca", 0.1768, 0.6819, 0.6457], ["O", 0.327, 0.1669, 0.9652], ["O", 0.51, 0.4838, 0.9665], ["O", 0.8177, 0.65, 0.6189], ["Sc", 0.1952, 0.192, 0.9407], ["O", 0.7902, 0.3109, 0.9151], ["Ca", 0.977, 0.8349, 0.6426], ["Sc", 0.78, 0.4995, 0.9354], ["O", 0.9947, 0.0025, 0.9636], ["O", 0.3551, 0.8995, 0.7449], ["O", 0.0065, 0.499, 0.619], ["O", 0.6749, 0.8317, 0.6185], ["Sc", 0.6517, 0.304, 0.7565], ["O", 0.1966, 0.5328, 0.7483], ["Sc", 0.8111, 0.9786, 0.9377], ["Sc", 0.1398, 0.3335, 0.8865], ["Sc", 0.1527, 0.4367, 0.7089], ["O", 0.4413, 0.2437, 0.738], ["O", 0.1526, 0.8311, 0.964], ["Sc", 0.3415, 0.0677, 0.7643], ["Sc", 0.2003, 0.2218, 0.8185], ["O", 0.7336, 0.4555, 0.7893], ["O", 0.1136, 0.4749, 0.9078], ["Ca", 0.4798, 0.598, 0.9357], ["O", 0.0003, 0.0662, 0.8039], ["O", 0.2729, 0.0755, 0.8045], ["O", 0.5159, 0.4984, 0.6201], ["O", 0.6709, 0.3288, 0.9651], ["Ca", 0.3936, 0.804, 0.702], ["O", 0.9584, 0.6655, 0.9139], ["O", 0.9979, 0.0109, 0.6188], ["O", 0.933, 0.8186, 0.6924], ["O", 0.5386, 0.1315, 0.7845], ["O", 0.1817, 0.3528, 0.6217], ["Sc", 0.9931, 0.3412, 0.9399], ["O", 0.2754, 0.8911, 0.6787], ["Ca", 0.947, 0.9974, 0.7578], ["Sc", 0.8505, 0.1499, 0.7097], ["O", 0.0302, 0.6924, 0.7323], ["Ca", 0.1771, 0.6764, 0.9354], ["Ca", 0.6012, 0.9684, 0.7636], ["O", 0.0479, 0.2071, 0.7265], ["Sc", 0.2097, 0.7158, 0.7637], ["O", 0.3589, 0.7122, 0.7923], ["Ca", 0.4468, 0.3104, 0.8876], ["Sc", 0.0057, 0.8391, 0.9378], ["Sc", 0.8851, 0.635, 0.7688], ["Ca", 0.5013, 0.8374, 0.831], ["O", 0.74, 0.9325, 0.7289], ["O", 0.3333, 0.4042, 0.7036], ["O", 0.5247, 0.32, 0.8417], ["Sc", 0.6445, 0.1475, 0.9448], ["O", 0.3324, 0.168, 0.6202], ["O", 0.2106, 0.2111, 0.8603], ["O", 0.703, 0.9459, 0.8046], ["O", 0.8384, 0.6708, 0.964], ["O", 0.4901, 0.994, 0.9654], ["Sc", 0.2273, 0.1974, 0.7168], ["Ca", 0.3924, 0.5565, 0.6506], ["Sc", 0.0255, 0.0261, 0.882], ["O", 0.3914, 0.407, 0.7969], ["O", 0.5531, 0.8045, 0.6736], ["Sc", 0.8559, 0.606, 0.7015], ["O", 0.2427, 0.5958, 0.6834], ["O", 0.9375, 0.1689, 0.8636], ["Sc", 0.666, 0.4854, 0.6436], ["O", 0.9909, 0.4969, 0.9639], ["O", 0.8593, 0.8727, 0.9072], ["O", 0.8201, 0.0232, 0.6738], ["O", 0.8332, 0.7756, 0.7787], ["O", 0.6726, 0.0188, 0.9136], ["Ca", 0.878, 0.185, 0.8189], ["Sc", 0.4922, 0.1301, 0.8273], ["Sc", 0.2753, 0.4989, 0.7865], ["O", 0.506, 0.0104, 0.6231], ["O", 0.7395, 0.1967, 0.7393], ["O", 0.6683, 0.8285, 0.9636], ["Ca", 0.0473, 0.1753, 0.65]]}, "definitions": "The barrier for holes is the channel's valence edge less the insulator's, and that for electrons is the insulator's conduction edge less the channel's. By our own rule, the glass's valence edge passes over one filled level for every 20 anions, which in oxides usually puts it 0.2 to 0.7 eV under the highest, and with nitrogen can put it further. Its conduction edge passes over up to as many empty levels that are spread over fewer than ten atoms.", "run_times": ["r²SCAN and HSE06 on the channel's crystal (8 atoms): 8 s on 16 vCPUs (Intel Xeon).", "melt, quench and vibrations of the glass with PET-MAD, 6 runs (108 atoms): 1,575 to 2,418 s each on 4 vCPUs (AMD EPYC, Intel Xeon).", "r²SCAN relaxation of the glass in the DFT code, 6 runs (108 atoms): 128 to 762 s each on 16 vCPUs (AMD EPYC, Intel Xeon).", "levels of the glass in the DFT code, once with HSE06 and twice with dielectric-dependent PBE0, 6 runs (108 atoms): 433 to 566 s each on 16 vCPUs (AMD EPYC, Intel Xeon).", "melt and quench of the insulator on the channel with PET-MAD, 10 runs (281 atoms): 649 to 3,002 s each on 16 vCPUs (AMD EPYC, Intel Xeon).", "r²SCAN relaxation of the stack in the DFT code, 10 runs (377 atoms): 281 to 489 s each on 16 vCPUs (Intel Xeon)."]}